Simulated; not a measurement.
{"film": "amorphous InGaZnO₄", "defect": "one added H", "method": "Plane-wave PAW DFT in VASP 6.6.1, with the potentials In_d, Ga_d_GW, Zn, O and H, at 450 eV, in a periodic amorphous cell of about 72 metal atoms, made self-consistent at the one k-point (¼, ¼, ¼). Each run begins with a rough one in PBEsol, which in a charged cell gives a BRMIX warning, as it starts from neutral atoms. Every run is a single point at a structure that r²SCAN relaxed in our DFT code, in a cell that a learned potential had quenched. A defect's structure is a minimum from a search about one site. It needn't be the lowest there, nor its charge the stable one. The cell has one defect for about 100 O, and a uniform background cancels any charge. Its O are matched to the perfect film's by the least movement, which also names any vacant site, and a distance from the defect is from the nearest of that site and its H. r²SCAN and LAK are meta-GGAs, and HSE06 is a screened hybrid. A quadrupole coupling, as NMR sees it, is C_Q = eQV_zz/h, where V_zz is the largest principal value in size of the electric field gradient at the nucleus, with the atoms at rest and no spin. η is that tensor's asymmetry, from 0 to 1, and near 1 the sign of C_Q means little. Q is 2.85783 for ²H, −25.58 for ¹⁷O, 772 for ¹¹⁵In, 107 for ⁷¹Ga and 122 for ⁶⁷Zn, in mb (Pyykkö, Mol. Phys. 116, 1328, 2018), the last good to 8%. The cores are frozen, so their polarisation is left out. The atoms described are any H, any hydroxyl's O, the nearest metal to any H on metal and, where electrons are trapped, the nearby metal or pair of metals whose spheres gain most s electrons in r²SCAN. Beside an H, those must also match the metals that hold the electrons in our DFT code. If that leaves no O or no metal, the most changed one is added, which is that within 4 Å whose 1s level the defect moves most, up or down. In, Ga and Zn count as bonded to O within 2.65, 2.35 and 2.5 Å, and to H within 2.45, 2.2 and 2.25, and H to O within 1.3.", "film's_making": "The film is modelled by 8 cubic, periodic and stoichiometric cells of 168 atoms, with no surface and no hydrogen of their own. A learned potential cooled each from a melt, at 10 K/ps from 1,900 to 700 K, at no pressure. r²SCAN relaxed the cells to zero pressure, though a cube keeps a shear stress of about 1 GPa, and aged them: it put a vacancy (neutral, and +2) or a proton at each O, or a hydride beside each metal atom, relaxed, undid that and relaxed again, and kept any form that was over 0.04 eV lower with no O–O or metal–metal bond. A wider search can still find lower ones. A sputtered or ALD film isn't made so, and its structure may differ.", "known_errors": "Against PySCF's r²SCAN with all electrons in 11 small molecules, the gradients at In, Ga and Zn were on average 10 to 12% too small with the usual potentials, and 2 to 4% with semicore ones, which free the next s and p shells. With either they were about 4% too small at O, and 3% too large at H. In four cells of amorphous InGaZnO₄, semicore potentials raised In's by 10%, Ga's by 9% and Zn's by 4%. No value here is corrected for that. In five defects' cells with the usual potentials, a cutoff of 600 eV or four k-points moved an element's in r²SCAN by under 1% on average. No larger cell was tried, and no second code has repeated a film.", "lab_check": "Against seven measured couplings of Zn, Ga and O in crystalline oxides and hydroxides, r²SCAN's median miss was 20%, which misses our bar of 15%, LAK's 20% and HSE06's 18%. r²SCAN's were 20 to 26% too small at three Ga, 43% at the one Zn, and up to 17% too large at three O. With semicore potentials, which we tried afterwards, its median miss was 18%. We found none at In or H, or in a film.", "series": "Quadrupole couplings: added H atoms in amorphous InGaZnO₄", "cell": {"name": "cell 4, site 73", "atoms_with_no_defect": "In24 Ga24 Zn24 O96", "side_Å": 12.96, "film's_density_g/cm³": 5.84}, "charge": "−1", "hydrogen_is": "H on metal", "atoms_within_4_Å_of_the_defect_or_described_below,_by_their_numbers_in_this_cell,_xyz_in_Å": "H 168: 0.00 0.00 0.00; In 4: -0.01 0.43 1.78; Zn 65: -0.72 -1.86 -0.31; In 13: 0.83 0.16 -2.00; O 80: 1.06 -1.71 -1.14; O 93: -2.01 0.90 1.42; O 150: -0.86 1.41 -2.03; O 73: 0.75 2.37 1.13; O 135: -2.32 -1.05 -0.99; In 22: -2.46 1.00 -0.69; O 109: -1.00 -1.96 1.77; Zn 58: 1.88 -2.04 0.60; O 79: 2.02 -0.45 2.05; O 75: 2.20 1.63 -1.69; In 5: 2.62 2.65 0.21; O 142: -0.24 -3.76 0.01; O 111: 0.15 0.14 3.83; Zn 50: -2.88 -2.03 1.76", "about_this_form": ["This form came from a search for H on metal, which usually isn't the lowest at this charge: in r²SCAN a hydroxyl beside a metal–metal bond is often lower."], "nuclei": [{"nucleus": "²H of atom 168", "is": "an H on metal", "neighbours_(and_how_many_O_each_metal_has)": "In at 1.83 Å (5 O), Zn at 2.02 Å (4 O), In at 2.17 Å (4 O); nearest O at 2.31 and 2.62 Å", "C_Q_MHz": {"r²SCAN": 0.05, "LAK": 0.052, "HSE06": 0.051}, "η": {"r²SCAN": 0.28, "LAK": 0.28, "HSE06": 0.32}}, {"nucleus": "¹⁷O of atom 80", "is": "the most changed O within 4 Å", "neighbours_(and_how_many_O_each_metal_has)": "Zn at 1.96 Å (4 O), Zn at 1.97 Å (4 O), In at 2.06 Å (4 O)", "from_the_defect_Å": 2.31, "in_the_perfect_film": "Zn at 1.96 Å (4 O), Zn at 1.99 Å (4 O), In at 2.09 Å (4 O), In at 2.30 Å (5 O)", "moved_from_there_Å": 1.4, "in_the_perfect_film_in_r²SCAN": {"C_Q_MHz": -3.18, "η": 0.37}, "C_Q_MHz": {"r²SCAN": -4.73, "LAK": -4.42, "HSE06": -5.0}, "η": {"r²SCAN": 0.56, "LAK": 0.62, "HSE06": 0.51}}, {"nucleus": "¹¹⁵In of atom 4", "is": "the nearest metal to an H on metal", "neighbours": "O at 2.07, 2.09, 2.18, 2.23 and 2.59 Å; H at 1.83 Å; nearest metal Ga at 3.11 Å", "from_the_defect_Å": 1.83, "in_the_perfect_film": "O at 2.05, 2.11, 2.14, 2.17 and 2.30 Å; nearest metal Zn at 3.07 Å", "moved_from_there_Å": 0.15, "in_the_perfect_film_in_r²SCAN": {"C_Q_MHz": 241, "η": 0.9}, "C_Q_MHz": {"r²SCAN": 283, "LAK": 282, "HSE06": 297}, "η": {"r²SCAN": 0.91, "LAK": 0.91, "HSE06": 0.9}}], "other_atoms_within_4_Å": {"columns": "the atom (and its neighbours), its distance from the defect in Å, C_Q in MHz in the perfect film in r²SCAN, the same here in r²SCAN, LAK and HSE06, and η here in r²SCAN", "rows": ["Zn 65 (4 O and 1 H, was 4 O) 2.02 -22.8 24.2 24.4 24.4 0.64", "In 13 (4 O and 1 H, was 4 O) 2.17 -147 -284 -279 -302 0.95", "O 93 (In3) 2.62 4.75 3.66 3.34 3.88 0.22", "O 150 (In2Ga) 2.62 5.46 5.52 5.14 5.81 0.29", "O 73 (In2Ga) 2.73 5.42 5.32 4.95 5.59 0.13", "O 135 (InGaZn) 2.74 4.71 4.89 4.47 5.11 0.28", "In 22 (5 O) 2.75 250 279 276 295 0.80", "O 109 (InGaZn2, was GaZn2) 2.83 3.28 3.39 3.22 3.50 0.40", "Zn 58 (4 O) 2.84 27.3 26.4 26.9 26.9 0.38", "O 79 (InGa2Zn) 2.91 3.52 3.83 3.61 3.98 0.48", "O 75 (In3) 3.22 5.36 5.64 5.21 5.85 0.60", "In 5 (5 O) 3.73 -127 -136 -133 -145 0.74", "O 142 (GaZn3) 3.77 1.29 -1.53 -1.49 -1.58 0.86", "O 111 (InGaZn) 3.84 4.89 4.93 4.47 5.21 0.50", "Zn 50 (4 O) 3.94 -25.4 -29.2 -29.4 -30.3 0.49"]}, "run_times": ["r²SCAN ground state, with core levels and field gradients, in VASP, 2 runs (168 to 169 atoms): 729 to 1,881 s each on 16 vCPUs (AMD EPYC, Intel Xeon).", "LAK ground state, with core levels and field gradients, in VASP (169 atoms): 792 s on 16 vCPUs (Intel Xeon).", "HSE06 ground state, with core levels and field gradients, in VASP (169 atoms): 1,975 s on 16 vCPUs (Intel Xeon)."]}